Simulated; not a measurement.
{"formula": "Ca2MnGaO5", "space_group": "Pnma", "property": "orbital make-up of the electronic states", "method": {"name": "r²SCAN+U (U = 1.7 eV on Mn), with Löwdin's projections of the states", "program": "our DFT code", "known_error": "In our tests on eleven compounds of Cr to Ni, VASP's U, which acts on other orbitals than our DFT code's, gave the d states 1 to 9 points more of the valence edge, in one made the lowest empty state another band's, and moved the d states' centre up by up to 0.4 eV and the anion's p down by up to 0.6 in the five where those were compared, while another choice of orbitals often changes a share by 10 to 60% of itself."}, "notes": ["Our DFT code projects the states on free atoms' orbitals, made orthogonal by Löwdin's method, and our own script averages over energy, so counts and shares are approximate.", "A shell's centre is the mean energy of the middle 80% of its filled states, over all its element's atoms, and its marks are the means around their 10% and 90% points. Its count includes its share of the bonds, so a formally empty shell has one too.", "What a shell has below the lowest energy that is counted, as in the 2s bands of N, O and F, is left out, so its count can be short.", "Energies are from the Fermi level, and states are counted down to −12 eV, or −17 for Ga 4s. A shell may have gaps between its marks, so its centre is a mean and needn't be a level. Weight in a distant band can pull a mark far out, and the centre too.", "The U lowers the filled states of the shell that it acts on and raises the empty ones, so these figures depend on its size.", "Densities of states are of both spins, and are converged to about 5%, except beside narrow peaks and in dips. Those at the Fermi level are averaged over about 0.1 eV, so beside a steep edge they take in its tail.", "The rest of the states lies in shells that aren't named, such as most elements' outer s, or in no orbital, as between the atoms. Most metals' empty p shells aren't projected on, so their neighbours' counts and shares take in part of that weight.", "The empty d shell of Ca is projected on for the shares, and not for the counts.", "The d shell of Ca is wide enough to take in part of the neighbours' states, so its weight at the Fermi level can be too high.", "The remaining notes are on the crystal's structure and ground state.", "r²SCAN+U can choose the wrong magnetic order, or give one to a crystal that really has none."], "caution": "The crystal's structure or ground state is in some doubt; see the notes after the results.", "structure": {"cell": {"a": 5.322, "b": 14.975, "c": 5.541}, "sites": [["Ca", "8d", 0.019, 0.1099, 0.4753], ["Mn", "4a", 0, 0, 0], ["Ga", "4c", 0.0459, 0.25, 0.9343], ["O", "4c", 0.3973, 0.25, 0.8756], ["O", "8d", 0.0346, 0.644, 0.9264], ["O", "8d", 0.236, 0.5149, 0.2686]], "relaxed_in": "r²SCAN+U (U = 1.7 eV on Mn)", "starting_structure": "a calculated one from the Materials Project"}, "values": {"filled_shells": {"Mn 3d": {"electrons_per_atom": 4.9, "centre_eV": -4.04, "lower_mark_eV": -6.1, "upper_mark_eV": -1.2}, "Ga 4s": {"electrons_per_atom": 0.5, "centre_eV": -6.88, "lower_mark_eV": -7.5, "upper_mark_eV": -5.0}, "Ga 4p": {"electrons_per_atom": 0.8, "centre_eV": -4.61, "lower_mark_eV": -5.9, "upper_mark_eV": -3.0}, "O 2p": {"electrons_per_atom": 5.2, "centre_eV": -3.5, "lower_mark_eV": -5.8, "upper_mark_eV": -1.9}}, "states_at_the_fermi_level_per_eV_per_atom": 0.056, "mean_states_per_eV_per_atom_in_ranges_from_the_fermi_level": {"−1.5 to 0 eV": 0.097, "−0.3 to 0 eV": 0.072, "0 to 0.3 eV": 0.035, "0 to 1.5 eV": 0.037}, "shares_at_the_fermi_level_percent": {"O 2p": 47, "Mn 3d": 45, "Ga 4p": 1, "Ca 3d": 1, "the rest": 6}, "states_at_the_fermi_level_per_eV_per_atom_of_its_element": {"Ca 3d": 0.002, "Mn 3d": 0.23, "Ga 4s": 0.001, "Ga 4p": 0.004, "O 2p": 0.048}}, "ground_state": {"method": "r²SCAN+U", "program": "our DFT code", "energy_above_hull_meV_per_atom": 0, "magnetic_order": "ferromagnetic", "kind_of_order_is_decided_in_this_method": false}, "notes_on_the_results": {"notes": ["Within 1.5 eV of the Fermi level the density of states, per eV and atom and averaged over about 0.1 eV, is highest (0.41) at the lower end of that range. Within 1.5 eV of the Fermi level it is lowest (0.016) at −1.30 eV.", "The remaining notes are on the crystal's structure and ground state.", "The magnetic order is undecided, since the lowest states are too close to rank with confidence.", "The electrons with a U may settle in several states, and this is the lowest that a search found in this cell.", "The crystal comes out as a metal with its U, which suits insulators: a U favours moments, and an order of charges or orbitals that would open a gap can be missed."]}, "run_times": {"this_property": ["Our DFT code, r²SCAN+U single point with density of states, 2 runs (36 atoms, 147 k-points, 780-point k-mesh for the density of states, spin-polarised): 3.5 to 20 min each on 16 vCPUs.", "Of these, the runs added for the analysis of the shells (methods run: r²SCAN+U) used 5.3 vCPU-hours.", "Of these, the runs added for the analysis of the Fermi level (methods run: r²SCAN+U) used 56 vCPU-minutes.", "A calculation may also rest on runs that weren't added for it."]}}